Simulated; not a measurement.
{"formula": "Sc6BiSb5", "space_group": "C2/m", "property": "optical response and colour of a metal", "method": {"name": "r²SCAN+rVV10", "program": "dft", "known_error": "In our tests on 21 metals, its reflectance near 633 nm missed the measured one by 4 percentage points in the median, but by 19 to 28 in copper, TiN and AuAl₂, and in an earlier test by 38 in VN."}, "notes": ["The spectrum is that of independent particles, without local fields or spin–orbit coupling. The free electrons' damping isn't calculated, but taken as 0.1 eV. The transitions between bands are smeared by 0.1 eV, and their lifetimes, which would smooth peaks and dips, are left out.", "A reflectance is a flat surface's at normal incidence, and the colour is that of its mirror reflection in daylight. They and ε are means over polarisations. The film is free-standing and has that mean ε, and the sunlight is AM1.5G. The sphere is far smaller than the wavelength, and a value for a range is a mean over photon energy.", "The lowest plasmon is taken as the first energy at which ε₁ rises through zero with an ε₂ under 2, or under 5 if that zero is sharp. The strongest peak of energy loss can lie far higher. Over 8 eV ε₁ often grazes zero, so the plasmon can be many eV wide, and another zero could have counted. Its energy hasn't been tested against measurement."], "values": {"unscreened_plasma_energy_of_free_electrons_eV": 2.69, "polarisation_of_plasmon_and_onset": "none, as they are those of the mean ε", "lowest_plasmon_eV": 15.62, "interband_onset_eV": null, "reflectance_percent": {"450 nm": 45, "550 nm": 44, "633 nm": 45, "650 nm": 45}, "permittivity_at_633_nm": {"ε1": 8.2, "ε2": 16}, "interband_ε2": {"0.5 eV": 4.8, "0.75 eV": 4.6, "1 eV": 14, "1.25 eV": 17, "1.5 eV": 17, "2 eV": 16, "3 eV": 15, "5 eV": 7.2}, "colour_CIELAB": {"L*": 72, "a*": 1, "b*": -1, "C*": 1}, "sunlight_absorbed_by_an_opaque_piece_percent": 55, "daylight_through_a_10_nm_film_percent": 28, "width_of_hyperbolic_range_eV": 0.0, "absorption_of_a_small_sphere_in_water_um2_per_um3": {"400 to 700 nm": 12, "700 to 1350 nm": 4.3}, "mean_interband_ε2_from_800_to_2500_nm": 12}, "structure": {"cell": {"a": 7.201, "b": 12.466, "c": 7.205, "beta": 109.45}, "sites": [["Sc", "4i", 0.254, 0, 0.7489], ["Sc", "8j", 0.2469, 0.3312, 0.7472], ["Bi", "2a", 0, 0, 0], ["Sb", "2d", 0, 0.5, 0.5], ["Sb", "4g", 0, 0.333, 0], ["Sb", "4h", 0, 0.1651, 0.5]], "relaxed_in": "r²SCAN+rVV10", "starting_structure": "a calculated one from the Alexandria database"}, "ground_state": {"method": "r²SCAN+rVV10", "program": "dft", "energy_above_hull_meV_per_atom": 2, "magnetic_order": "none"}, "notes_on_the_results": {"notes": ["The mean ε₁ first rises through zero at 0.58 eV, but with an ε₂ of 6.4 that is too damped to count as a plasmon. The lowest zero that is sharp, or has little loss, is the plasmon at 15.62 eV.", "Up to 8 eV, the mean ε₂ of the transitions between bands has local peaks of 18 at 1.4 eV, 9.0 at 6.0 eV and 7.0 at 7.2 eV. It is already over 1 at 0.3 eV, the lowest energy that is looked at, so no onset is given. A clear window, in which it stays under 1 just above the plasmon, is looked for only where the plasmon lies under 5 eV.", "Between 0.5 and 5 eV, a small sphere of it in water absorbs with its most prominent peak at 0.56 eV, where its cross-section for each volume is 8.2 μm² per μm³ and ε is −2.5 + 7.2i. By 5 eV that cross-section has risen further, to 65. The sphere's plasmon needs ε₁ near −3.5 and a small ε₂."]}, "run_times": {"this_property": ["r²SCAN+rVV10 single point with independent-particle optics (12 atoms, 6×6×6 k-mesh, 195 bands, k·p interpolation between the k-points): 90 s on 16 vCPUs (AMD EPYC)."]}}